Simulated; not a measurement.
{"film": "amorphous InGaZnO₄ of low density (4.75 g/cm³)", "defect": "one added H", "method": "Plane-wave PAW DFT in VASP 6.6.1, with the potentials In_d, Ga_d_GW, Zn, O and H, at 450 eV, in a periodic amorphous cell of about 72 metal atoms, made self-consistent at the one k-point (¼, ¼, ¼). Each run begins with a rough one in PBEsol, which in a charged cell gives a BRMIX warning, as it starts from neutral atoms. Every run is a single point at a structure that r²SCAN relaxed in our DFT code, in a cell that a learned potential had quenched. A defect's structure is a minimum from a search about one site. It needn't be the lowest there, nor its charge the stable one. The cell has one defect for about 100 O, and a uniform background cancels any charge. Its O are matched to the perfect film's by the least movement, which also names any vacant site, and a distance from the defect is from the nearest of that site and its H. r²SCAN and LAK are meta-GGAs, and HSE06 is a screened hybrid. A shift is a core electron's binding energy, as XPS sees it, less its element's mean in the perfect cell. An initial-state shift has no hole, and is that of the depth of r²SCAN's 1s level, for the metals too. A shift with the hole comes from the cost in total energy of taking an electron from one atom's O 1s, In 3d, Ga 2p or Zn 2p shell and out of the cell, while the valence electrons relax, without spin, and the atoms and the other core electrons are held. That cost less the 1s level's depth is set against its mean over eight O, or two atoms of that metal, drawn at random from the perfect cell, and the difference is added to the initial-state shift. A defect's cell is aligned with the perfect one on the levels of the half of the atoms that lie furthest from the defect. The atoms described are any hydroxyl's O, the nearest metal to any H on metal and, where electrons are trapped, the nearby metal or pair of metals whose spheres gain most s electrons in r²SCAN. Beside an H, those must also match the metals that hold the electrons in our DFT code. If that leaves no O or no metal, the most changed one is added, which is that within 4 Å whose 1s level the defect moves most, up or down. In, Ga and Zn count as bonded to O within 2.65, 2.35 and 2.5 Å, and to H within 2.45, 2.2 and 2.25, and H to O within 1.3.", "film's_making": "The film is modelled by 8 cubic, periodic and stoichiometric cells of 168 atoms, with no surface and no hydrogen of their own. A learned potential cooled each from a melt, at 10 K/ps from 1,900 to 700 K, in a swollen box that it then released, which left it less dense, with wider voids. r²SCAN relaxed the cells to zero pressure, though a cube keeps a shear stress of about 1 GPa, and aged them: it put a vacancy (neutral, and +2) or a proton at each O, or a hydride beside each metal atom, relaxed, undid that and relaxed again, and kept any form that was over 0.04 eV lower with no O–O or metal–metal bond. A wider search can still find lower ones. A sputtered or ALD film isn't made so, and its structure may differ.", "known_errors": "An initial-state shift can have the wrong sign beside a defect: in our first 450 or so defects, r²SCAN's hole added 0.4 to 1.0 eV at a hydroxyl, and took 0.3 to 1.0 eV from a metal with trapped electrons, 0.2 ± 0.1 from a hydride's metal and 0.1 ± 0.2 from an O beside a vacancy. Beside a charged defect that was alone, with no free carriers, the shifts would be roughly 0.2 eV higher for each positive charge and lower for each negative one, which can be 100% of them, and that isn't added. The few drawn atoms leave the zero of the shifts with a hole unsure by about 0.04 eV, or 8% of a shift of 0.5 eV. In five defects' cells, a cutoff of 600 eV or four k-points moved r²SCAN's shifts by at most 0.01 eV, or 2% of their mean size. Between gases, such shifts were within about 5% of those of PySCF with all electrons, though each metal had only two or three gases. No larger cell was tried, and no second code has repeated a film.", "lab_check": "Against hydroxyls' measured O 1s shifts in eight crystalline hydroxides and oxyhydroxides, r²SCAN's were 14% (0.16 eV) off on average, mostly too small, which passes our bar of 25%. LAK's and HSE06's were 12% off. In amorphous InGaZnO₄, ZnGa₂O₄ and ZnAl₂O₄, seven separations of O 1s from a metal's line, less the same in that metal's own oxide, were 92% (0.23 eV) off in r²SCAN, which misses that bar, though the sources themselves scatter by 0.1 to 0.3 eV. The shifts of metal–metal bonds in GaSe and InSe had the right sign and were 33% too small, but are too few for a test. No shift at a vacancy or a hydride was checked.", "series": "XPS shifts: added H atoms in amorphous InGaZnO₄ of low density (4.75 g/cm³)", "cell": {"name": "cell 2, site 107", "atoms_with_no_defect": "In24 Ga24 Zn24 O96", "side_Å": 13.91, "film's_density_g/cm³": 4.75}, "charge": "−1", "hydrogen_is": "a hydroxyl", "atoms_within_4_Å_of_the_defect_or_described_below,_by_their_numbers_in_this_cell,_xyz_in_Å": "H 168: 0.00 0.00 0.00; O 113: -0.86 0.44 -0.20; O 107: 1.48 -0.74 0.48; Zn 60: -2.40 -0.56 -0.71; In 8: -1.82 1.62 1.32; In 7: 1.57 0.45 2.33; Zn 64: 1.00 -2.63 0.49; O 136: 0.96 2.11 -1.76; O 73: -0.53 0.98 2.82; Zn 67: 3.05 -0.48 -0.48; O 116: -0.51 -2.59 1.83; O 153: -3.50 0.79 0.29; O 87: -2.60 -2.48 -0.38; Ga 41: 0.86 1.29 -3.40; O 146: -1.61 3.41 0.23; In 20: 0.01 3.76 -0.94; O 102: -2.85 -0.42 -2.68; O 152: 0.71 -3.76 -1.04; O 131: 0.07 -0.24 -3.97", "about_this_form": ["In r²SCAN this form's highest filled level lies over the conduction edge or within 0.3 eV of it, so in a larger cell the band may take its electrons.", "Its H is bonded as at charge +1, and metals nearby trap the two further electrons. Except in Ga-rich films with no In, such forms nearly always lie over their site's form at +1 in HSE06, even with the Fermi level at the conduction edge."], "atoms": [{"line": "O 1s of atom 113", "is": "a hydroxyl's O", "neighbours_(and_how_many_O_each_metal_has)": "Zn at 1.90 Å (4 O), In at 2.15 Å (5 O); H at 0.989 Å", "from_the_defect_Å": 0.99, "in_the_perfect_film": "Zn at 1.89 Å (4 O), In at 2.07 Å (5 O), In at 2.10 Å (5 O)", "moved_from_there_Å": 0.34, "initial-state_shift_in_r²SCAN_eV": -0.4, "of_which_the_change_from_the_perfect_film_eV": 0.36, "shift_with_the_hole_eV": {"r²SCAN": 0.07, "LAK": 0.16, "HSE06": -0.02}}, {"line": "In 3d of atom 7", "is": "a metal with a share of the trapped electrons", "neighbours": "O at 2.20, 2.22 and 2.22 Å; nearest metal In at 3.24 Å", "from_the_defect_Å": 2.84, "in_the_perfect_film": "O at 2.03, 2.07, 2.10, 2.22 and 2.23 Å; nearest metal Ga at 2.92 Å", "moved_from_there_Å": 1.73, "s_electrons_gained_in_r²SCAN": 0.25, "initial-state_shift_in_r²SCAN_eV": -0.46, "of_which_the_change_from_the_perfect_film_eV": 0.0, "shift_with_the_hole_eV": {"r²SCAN": -1.55, "LAK": -1.47, "HSE06": -1.74}}], "other_atoms_within_4_Å": {"columns": "the atom (and its neighbours), its distance from the defect in Å, its initial-state shift in r²SCAN, and the change in that from the perfect film, in eV", "rows": ["O 107 (InZn2) 1.72 -0.61 0.01", "Zn 60 (4 O) 2.56 -0.21 -0.06", "In 8 (5 O) 2.77 -0.34 0.04", "Zn 64 (4 O) 2.86 -0.61 -0.48", "O 136 (In2Ga) 2.91 0.02 -0.07", "O 73 (In3) 3.04 -0.58 -0.17", "Zn 67 (3 O) 3.12 0.07 0.00", "O 116 (GaZn2, was InGaZn2) 3.21 -0.92 -0.89", "O 153 (InGaZn) 3.60 -0.31 -0.01", "O 87 (In2Zn2) 3.62 0.15 -0.09", "Ga 41 (4 O) 3.74 -0.05 -0.03", "O 146 (In3) 3.77 0.04 -0.02", "In 20 (4 O) 3.88 0.19 -0.03", "O 102 (Ga2Zn) 3.94 0.48 -0.13", "O 152 (InZn2) 3.97 -0.26 -0.21", "O 131 (InGa2) 3.97 0.16 -0.05"]}, "initial-state_shifts_in_r²SCAN_of_the_cell's_95_O_other_than_a_hydroxyl's": {"mean_change_from_the_perfect_film_of_the_10_within_4_Å_eV": -0.16, "greatest_eV": {"here": 1.27, "at_the_same_sites_in_the_perfect_film": 1.26}, "number_over_+0.8_eV": {"here": 2, "at_the_same_sites_in_the_perfect_film": 3}}, "rough_addition_to_the_shifts_beside_the_defect_if_it_were_alone,_with_no_background_or_free_carriers,_as_a_point_charge_in_the_film's_calculated_static_permittivity_eV": -0.3, "mean_seconds_for_one_hole_on_16_vCPUs,_with_the_last_two_starting_from_r²SCAN's_orbitals": {"the start in PBEsol": 238, "r²SCAN": 379, "LAK": 377, "HSE06": 1868}, "run_times": ["r²SCAN ground state, with core levels and field gradients, in VASP, 2 runs (168 to 169 atoms): 542 to 807 s each on 16 vCPUs (Intel Xeon).", "single points with a core hole in r²SCAN, then LAK, then HSE06, in VASP, 2 runs (169 atoms): 2,349 to 3,378 s each on 16 vCPUs (AMD EPYC, Intel Xeon).", "LAK ground state, with core levels and field gradients, in VASP (169 atoms): 951 s on 16 vCPUs (AMD EPYC).", "HSE06 ground state, with core levels and field gradients, in VASP (169 atoms): 3,806 s on 16 vCPUs (Intel Xeon)."]}